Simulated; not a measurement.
{"formula": "MgNiPdAl", "space_group": "F-43m", "property": "relaxed structure and formation energy", "method": {"name": "r²SCAN", "program": "dft", "known_error": "On alloys and other crystals with few anions or none in our tests, it missed measured formation enthalpies by 0.05 eV per atom and volumes by 1.5% on average. Its competing phases and elements may have used any of our builds. Put on one zero, their energies agreed within 0.13 meV per atom in nine of ten, but about one magnetic run in fifty ended in another state."}, "notes": ["A learned potential took the relaxation's first steps, and DFT finished it. No distortion of lower symmetry was looked for, except any that an order of spins or orbitals brings, so the crystal may be unstable against one.", "The hull is built from a list of measured and predicted phases of these elements, in the same method. Most of those were relaxed by a learned potential and then loosely by DFT, which in a few left the potential's cell as it was.", "In our tests the cohesive energies of 22 transition metals missed by 0.4 eV per atom on average, and a compound carries its elements' errors in proportion.", "The states at the Fermi level are averaged over about 0.1 eV.", "Our list of phases has no other structure of this formula, so none was compared."], "structure": {"cell": {"a": 6.037}, "sites": [["Mg", "4a", 0, 0, 0], ["Ni", "4c", 0.25, 0.25, 0.25], ["Pd", "4d", 0.75, 0.75, 0.75], ["Al", "4b", 0.5, 0.5, 0.5]], "relaxed_in": "r²SCAN", "before_relaxation": {"source": "a calculated one from the Open Quantum Materials Database", "space_group": "F-43m", "cell": {"a": 6.086}, "sites": [["Mg", "4a", 0, 0, 0], ["Ni", "4c", 0.25, 0.25, 0.25], ["Pd", "4d", 0.75, 0.75, 0.75], ["Al", "4b", 0.5, 0.5, 0.5]]}}, "values": {"formation_energy_eV_per_atom": -0.586, "energy_above_hull_meV_per_atom": 111, "cohesive_energy_eV_per_atom": 4.1, "band_gap_eV": 0.0, "states_at_fermi_level_per_eV_per_atom": 0.45, "unenhanced_sommerfeld_coefficient_mJ_per_K2_per_mol_of_atoms": 1.07, "density_g_per_cm3": 6.53, "volume_Å3_per_atom": 13.75, "magnetic_order": "none", "dimensions_of_bonding": 3, "is_polar": false, "nearest_neighbours_Å": {"Mg–Ni": 2.61, "Mg–Pd": 2.61, "Ni–Al": 2.61}, "neighbours": {"Mg": "4 Ni at 2.61 Å, 4 Pd at 2.61 Å and 6 Al at 3.02 Å", "Ni": "4 Al at 2.61 Å, 4 Mg at 2.61 Å and 6 Pd at 3.02 Å", "Pd": "4 Mg at 2.61 Å, 4 Al at 2.61 Å and 6 Ni at 3.02 Å", "Al": "4 Ni at 2.61 Å, 4 Pd at 2.61 Å and 6 Mg at 3.02 Å"}, "lowest_mixture_of_other_formulas": [{"formula": "NiAl", "space_group": "Pm-3m", "share_of_atoms": 0.5, "formation_energy_eV_per_atom": -0.676, "structure_is_from": "the Materials Project"}, {"formula": "MgPd", "space_group": "Pm-3m", "share_of_atoms": 0.5, "formation_energy_eV_per_atom": -0.717, "structure_is_from": "the Materials Project"}], "energy_above_that_mixture_meV_per_atom": 111}, "notes_on_the_results": {"notes": ["The formation energy is relative to hcp Mg, ferromagnetic fcc Ni, fcc Pd (ferromagnetic in r²SCAN, unlike the real metal; the moments lower that metal by about 10 meV per Pd atom) and fcc Al.", "No lower state came from starting with parallel or opposed spins."]}, "run_times": {"relaxation_and_ground_state": ["The learned potential PET-OMat, first guess at the structure, which DFT may not use (4 atoms): 5 s on 4 vCPUs (Intel Xeon).", "r²SCAN single point, 7 runs: from 4 s (4 atoms, 8×8×8 k-mesh, light settings) to 13 s (8 atoms, 256 k-points, spin-polarised, light settings) on 4 vCPUs (AMD EPYC), summing to 55 s.", "r²SCAN relaxation, 2 runs (4 atoms): 8 s (9×9×9 k-mesh, 4 steps) and 13 s (16×16×16 k-mesh, 2 steps) on 4 vCPUs (AMD EPYC).", "r²SCAN single point with band energies (4 atoms, 9×9×9 k-mesh, bands at 132 k-points): 7 s on 4 vCPUs (AMD EPYC).", "Together these used 5.9 vCPU-minutes."]}}